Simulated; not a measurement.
{"formula": "Sc5InGa6", "space_group": "Immm", "property": "electric field gradients and quadrupole couplings", "method": {"name": "r²SCAN", "program": "dft", "known_error": "In our tests on 74 crystals, none a known magnet or with a U, 83 quadrupole couplings lay typically 10% from the measured ones, but small ones can be far off, and in four salts with nearly degenerate d orbitals Fe's Mössbauer splittings were mostly 1.6 to 3 times too large."}, "notes": ["The gradients are for atoms at rest. Vzz is the tensor's principal value of largest size. A coupling is the size of eQVzz/h, for the isotope's tabulated quadrupole moment Q (Stone, IAEA, INDC(NDS)-0833, 2021). A site's number counts its element's sites in the structure's order.", "Spin–orbit coupling is left out, which can move the gradients at and beside In. In our tests it moved some heavy elements' by next to nothing, and Bi's in Bi₂Se₃ by over half.", "The gradients are those of the magnetic state, whose order, uneven filling of the orbitals or slight distortion can give a site a gradient or an asymmetry that the structure's symmetry forbids. Where it makes a site's atoms differ, the largest is given. An NQR line leaves out the hyperfine field of that order, which would split it."], "caution": "Some of these results are doubtful; see the notes after them.", "values": {"sites": {"Sc1": {"Vzz_1e21_V_per_m2": 1.11, "asymmetry": 0.78, "isotope": "45Sc", "quadrupole_coupling_size_MHz": 5.9, "highest_NQR_line_MHz": 1.18}, "Sc2": {"Vzz_1e21_V_per_m2": -0.64, "asymmetry": 0.08, "isotope": "45Sc", "quadrupole_coupling_size_MHz": 3.43, "highest_NQR_line_MHz": 0.734}, "Sc3": {"Vzz_1e21_V_per_m2": -0.58, "asymmetry": 0.08, "isotope": "45Sc", "quadrupole_coupling_size_MHz": 3.1, "highest_NQR_line_MHz": 0.664}, "In": {"Vzz_1e21_V_per_m2": -13.7, "asymmetry": 0.58, "isotope": "115In", "quadrupole_coupling_size_MHz": 256, "highest_NQR_line_MHz": 41.4}, "Ga1": {"Vzz_1e21_V_per_m2": 6.23, "asymmetry": 0.97, "isotope": "69Ga", "quadrupole_coupling_size_MHz": 25.8, "highest_NQR_line_MHz": 14.8}, "Ga2": {"Vzz_1e21_V_per_m2": -7.6, "asymmetry": 0.37, "Vzz_axis": "at 80° to its shortest bond (to Ga)", "isotope": "69Ga", "quadrupole_coupling_size_MHz": 31.4, "highest_NQR_line_MHz": 16.1}}}, "structure": {"cell": {"a": 4.293, "b": 8.099, "c": 13.037}, "sites": [["Sc", "2a", 0, 0, 0], ["Sc", "4i", 0, 0, 0.3485], ["Sc", "4j", 0.5, 0, 0.1689], ["In", "2d", 0.5, 0, 0.5], ["Ga", "4h", 0, 0.2629, 0.5], ["Ga", "8l", 0, 0.2426, 0.1757]], "relaxed_in": "r²SCAN", "starting_structure": "a calculated one from the Alexandria database"}, "ground_state": {"method": "r²SCAN", "program": "dft", "energy_above_hull_meV_per_atom": 110, "magnetic_order": "antiferromagnetic", "kind_of_order_is_decided_in_this_method": false}, "notes_on_the_results": {"notes": ["By Löwdin's projections, Ga1's p orbital along the axis of Vzz holds 0.67 electrons, and the two across it 0.84 each on average; Ga2's p orbital along the axis of Vzz holds 0.97 electrons, and the two across it 0.73 each on average. These counts move charge from anions to cations, so they compare only between sites with like neighbours, and to about 0.03 electron. In our tests such counts followed large changes of a gradient, but not always those of about 10%.", "At Sc1, Sc2, Sc3 and In, a coarser mesh of k-points may change the gradient by up to a quarter, or by 0.04 × 10²¹ V/m² where it is small.", "Where the asymmetry is near 1, Vzz's sign and axis say little.", "The remaining notes are on the crystal's structure and ground state.", "The magnetic order is undecided, since the lowest states are too close to rank with confidence. DFT often gives a metal weak moments that the real one lacks, so this one's may not be real."]}, "run_times": {"this_property": ["r²SCAN single point with electric field gradients, 2 runs (24 atoms, spin-polarised): 2.0 min (512 k-points) and 2.0 min (216 k-points) on 16 vCPUs.", "r²SCAN single point (24 atoms, 288 k-points, spin-polarised): 83 s on 16 vCPUs (AMD EPYC).", "Together these used 87 vCPU-minutes."]}}